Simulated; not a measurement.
{"property": "binding energies and charge levels of a defect pair", "host": "diamond", "formula": "C", "space_group": "Fd-3m", "defect": "N on a site of C next to Sn on a site of C", "symbol": "N_C–Sn_C", "method": "The defects' values and the gaps are calculated by DFT, and not measured. The main ones are the hybrid HSE06's, with r²SCAN's beside them where those were obtained. The program is the DFT code, a plane-wave PAW code, at 420 eV, with one mean-value k-point in each supercell. In every functional the cell is held at r²SCAN's lattice, and the host's sites and the distances between them are r²SCAN's. At each charge r²SCAN relaxed many starts in the small cell (sites, bonds made or broken, spins and random moves), and the best of those in the main cell. HSE06 then relaxed the best few at the charges that might be stable, with further starts where a carrier might settle on one atom. In the main cell the lowest states' energies add r²SCAN's change from that k-point to a 2×2×2 mesh. Charged cells have Kumagai and Oba's correction (Phys. Rev. B 89, 195205), by our own code, with the static permittivity. Band edges are the perfect crystal's in the same functional, a hybrid's from a coarse mesh plus r²SCAN's change to a fine one, and they aren't shifted to the measured gap. As a check of the size, r²SCAN's lowest structures were relaxed again in the large cell. There is no spin–orbit coupling, dispersion term or vibrational energy. Each run's spin is collinear and fixed. Open shells with no net spin were tried only on dangling bonds in a covalent crystal, or where some moments had turned over by themselves. Holes on separate anions were mostly tried only with parallel spins, so their net spin is undecided.", "known_error": "Against 60 measured levels of pairs, most of them in Si and none a deep one in an oxide, this method's HSE06 missed by 0.09 eV on average and by at most 0.42, so close levels or spins may be in the wrong order, and 14 of the 60 came out metastable or at or beyond a band's edge. Against 18 measured binding energies HSE06 missed by 0.21 eV on average and by at most 0.74, nearly always binding too strongly. Other functionals' values weren't checked against measurements. Levels in wide-gap oxides and nitrides are probably less sure, since they move with the share of exact exchange. The large cell moved about 95% of r²SCAN's levels and bindings by 0.09 eV or less, though it tends to move a layered host's further. Searching 61 defects again, with three times the random moves, found a lower state in HSE06 for 5 of them, by 0.2 to 0.5 eV, and at 7 of 183 stable charges.", "definitions": "The two parts are nearest neighbours of their kinds of site, and an interstitial lies beside its partner or on an atom beside it. A binding energy is the separate parts' energy less the pair's, so it's positive where they attract. At a fixed charge the parts share it in the cheapest way that their counted states allow, which may leave a hole (h⁺) or an electron (e⁻) to the crystal. At a given Fermi level each has its own stable charge, and electrons come and go at that level. A neutral defect is the lowest of its neutral state and its charged ones with their carriers given to the crystal, at the band's edge or self-trapped. Each charge has the lowest sites, shape and spin that were found for it, so a level may join states on unlike sites. Levels are thermodynamic. Stable charges, structures and unlabelled values are HSE06's. A level at or just beyond an edge is of a localised state, and may lie inside the real gap, above all where HSE06's is too narrow. Another functional's values are for the same charges, from its own valence band, and may lie outside its own gap. They're left out where no such state was obtained in it, or its lowest isn't counted. A state isn't counted if a carrier has over 30% of its weight spread on the far half of the atoms, so shallow, hydrogen-like levels are missing, and such a donor or acceptor shows as charged across the gap. Nor is one in which the host breaks down at an extreme charge, by joining its anions with more holes than the parts bring or by further atoms leaving their sites, though most that have a milder charge's shape do count, as do most pairs with v_O at +2. Such states weren't searched in full. A state's energy is its cell's less the perfect cell's, with its electrons exchanged at the valence band's top and no reservoir for its atoms. Its nearest atoms are in Å from its middle. An atom's moment is the spin in its share of the cell, which can be a neighbour's dangling bond's. A small v is a vacancy.", "notes_with_values_in_HSE06_unless_they_name_another_method": [], "band_gap_eV": {"HSE06": 5.3, "r2SCAN": 4.36}, "binding_energies": {"at_fixed_charge": [{"reaction": "N_C(+1) + Sn_C(0) → N_C–Sn_C(+1)", "binding_eV": {"HSE06": 1.58, "r2SCAN": 1.58, "r2SCAN_in_the_large_cell": 1.57}}, {"reaction": "N_C(0) + Sn_C(0) → N_C–Sn_C(0)", "binding_eV": {"HSE06": 1.52, "r2SCAN": 1.54, "r2SCAN_in_the_large_cell": 1.55}}, {"reaction": "N_C(-1) + Sn_C(0) → N_C–Sn_C(-1)", "binding_eV": {"HSE06": 2.28, "r2SCAN": 2.29, "r2SCAN_in_the_large_cell": 2.3}}], "by_fermi_level_in_HSE06": [{"fermi_level": "the valence band's top", "reaction": "N_C(+1) + Sn_C(0) → N_C–Sn_C(+1)", "binding_eV": {"HSE06": 1.58}}, {"fermi_level": "mid-gap", "reaction": "N_C(+1) + Sn_C(0) → N_C–Sn_C(+1)", "binding_eV": {"HSE06": 1.58}}, {"fermi_level": "the conduction band's bottom", "reaction": "N_C(-1) + Sn_C(0) → N_C–Sn_C(-1)", "binding_eV": {"HSE06": 2.28}}], "between_neutral_defects_in_HSE06": {"binding_eV": {"HSE06": 1.52}, "with_their_carriers_in_the_crystal": []}, "further_apart_in_r2SCAN": {"charge": 1, "about": "Some pairings beyond nearest neighbours, on the nearest pair's kinds of site, each relaxed once at its spin, with no search. A negative energy means that it's bound more strongly.", "pairings": [{"sites_apart_Å": 2.52, "energy_above_the_nearest_pair_eV": {"r2SCAN": 1.65}}, {"sites_apart_Å": 2.95, "energy_above_the_nearest_pair_eV": {"r2SCAN": 1.62}}, {"sites_apart_Å": 3.56, "energy_above_the_nearest_pair_eV": {"r2SCAN": 1.63}}]}}, "stable_charges_in_HSE06": [1, 0, -1], "charge_transition_levels": [{"transition": "(+1/0)", "above_valence_band_eV": {"HSE06": 3.5, "r2SCAN": 2.83, "r2SCAN_in_the_large_cell": 2.81}, "below_conduction_band_in_HSE06_eV": 1.81}, {"transition": "(0/-1)", "above_valence_band_eV": {"HSE06": 3.82, "r2SCAN": 3.29, "r2SCAN_in_the_large_cell": 3.27}, "below_conduction_band_in_HSE06_eV": 1.48}], "parts_alone": {"N_C": {"stable_charges_in_HSE06": [1, 0, -1], "charge_transition_levels": [{"transition": "(+1/0)", "above_valence_band_eV": {"HSE06": 3.44, "r2SCAN": 2.8, "r2SCAN_in_the_large_cell": 2.79}, "below_conduction_band_in_HSE06_eV": 1.87}, {"transition": "(0/-1)", "above_valence_band_eV": {"HSE06": 4.59, "r2SCAN": 4.04, "r2SCAN_in_the_large_cell": 4.01}, "below_conduction_band_in_HSE06_eV": 0.71}]}, "Sn_C": {"stable_charges_in_HSE06": [0], "charge_transition_levels": []}}, "states": [{"method": "HSE06, with r²SCAN's change to the finer mesh in its energy", "charge": 1, "stable_for_fermi_levels_eV": [0.0, 3.5], "net_spin_μB": 0, "structure": "One Sn lies on a 4-fold site of C, with 6 C at 1.88 to 2.58 Å and 1 N at 1.91 Å. One N lies 0.34 Å from a 4-fold site of C, with 3 C at 1.51 Å and 1 Sn at 1.91 Å. Those two atoms are 1.91 Å apart.", "energy_eV": {"HSE06": -5897.869}, "of_which_Kumagai_Oba_correction_eV": 0.545, "nearest_atoms": ["Sn 0.55 -0.55 0.55", "N -0.55 0.55 -0.55", "C -1.31 -0.51 -1.31", "C -1.31 1.31 0.51", "C 0.51 1.31 -1.31", "C 1.61 0.57 1.62", "C 1.62 -1.62 -0.57", "C -0.57 -1.61 1.62"]}, {"method": "HSE06, with r²SCAN's change to the finer mesh in its energy", "charge": 0, "stable_for_fermi_levels_eV": [3.5, 3.82], "net_spin_μB": 1, "structure": "One Sn lies on a 4-fold site of C, with 1 N at 1.85 Å and 3 C at 1.88 to 1.92 Å. One N lies 0.47 Å from a 4-fold site of C, with 2 C at 1.41 Å and 1 Sn at 1.85 Å. Those two atoms are 1.85 Å apart. Its largest moments, in μB, are 0.56 on C and 0.20 on N.", "energy_eV": {"HSE06": -5894.369}, "of_which_Kumagai_Oba_correction_eV": 0, "nearest_atoms": ["Sn 0.46 -0.67 0.45", "N -0.46 0.67 -0.45", "C 0.53 1.26 -1.27", "C -1.27 1.26 0.53", "C -0.57 -1.75 1.60", "C 1.60 -1.76 -0.57", "C 1.58 0.40 1.58", "C -1.39 -0.86 -1.38"]}, {"method": "HSE06, with r²SCAN's change to the finer mesh in its energy", "charge": -1, "stable_for_fermi_levels_eV": [3.82, 5.3], "net_spin_μB": 0, "structure": "One N lies 0.67 Å from a 4-fold site of C, with 2 C at 1.35 Å and 1 Sn at 1.84 Å. One Sn lies 0.32 Å from a 4-fold site of C, with 1 N at 1.84 Å and 8 C at 1.90 to 2.55 Å. Those two atoms are 1.84 Å apart.", "energy_eV": {"HSE06": -5890.545}, "of_which_Kumagai_Oba_correction_eV": 0.08, "nearest_atoms": ["N -0.35 0.77 0.35", "Sn 0.35 -0.77 -0.35", "C 0.59 1.22 1.21", "C -1.21 1.22 -0.59", "C 1.64 -1.86 0.52", "C -0.51 -1.86 -1.64", "C 1.58 0.25 -1.58"], "next_state_found": {"method": "HSE06", "higher_by_eV": {"HSE06": 0.8}, "net_spin_μB": 0, "structure": "One N lies 0.68 Å from a 4-fold site of C, with 2 C at 1.22 to 1.32 Å and 1 Sn at 1.96 Å. One Sn lies 0.53 Å from a 4-fold site of C, with 1 N at 1.96 Å and 6 C at 1.97 to 2.51 Å. A 4-fold site of C is empty, 1.55 Å from the N and 1.02 Å from the Sn. Those two atoms are 1.96 Å apart. Of the host's other atoms, these have drawn apart: C–C from 1.54 to 2.30 Å."}}], "search": {"charges_tried": [-3, -2, -1, 0, 1, 2, 3], "r2SCAN_relaxations_in_the_small_cell": 303, "r2SCAN_relaxations_in_the_main_cell": 23, "HSE06_relaxations": 8}, "host_crystal": {"lattice": "relaxed in r²SCAN", "primitive_cell_Å": ["0.0000 1.7800 -1.7800", "-1.7800 -1.7800 0.0000", "0.0000 1.7800 1.7800"], "atoms_Å": ["C -1.3350 0.4450 -1.3350", "C -0.4450 1.3350 1.3350"], "static_permittivity_in_r2SCAN_xx_yy_zz": [5.8, 5.8, 5.8], "supercells": {"small": {"atoms": 96, "nearest_image_Å": 8.7}, "main": {"atoms": 216, "nearest_image_Å": 10.7, "matrix": [[-3, 0, 3], [-3, 0, -3], [-3, -6, -3]], "k_point": [0.23, -0.23, -0.25]}, "large": {"atoms": 512, "nearest_image_Å": 14.2}}}, "run_times": ["search of many r²SCAN relaxations, four at a time, in the small cell, 10 runs (96 atoms): 236 to 959 s each on 16 vCPUs (AMD EPYC).", "r²SCAN relaxation, in the main cell, 27 runs: 29 to 146 s each on 8 vCPUs (AMD EPYC, Intel Xeon).", "HSE06 band edges, in the primitive cell (2 atoms): 8 s on 32 vCPUs (AMD EPYC).", "r²SCAN band edges, in the primitive cell, 2 runs (2 atoms): 6 to 27 s each on 32 vCPUs (AMD EPYC).", "HSE06 relaxation, in the main cell, 9 runs: 4 to 12 s each on one H100.", "r²SCAN single point, in the main cell on 2×2×2 k-points, 12 runs: 36 to 95 s each on 16 vCPUs (AMD EPYC, Intel Xeon).", "r²SCAN single point, in the main cell, 3 runs: 22 to 40 s each on 8 vCPUs (AMD EPYC).", "r²SCAN relaxation, in the large cell: 44 s on 32 vCPUs (AMD EPYC).", "r²SCAN relaxation, in the large cell, 3 runs: 6 to 8 s each on one H100."]}